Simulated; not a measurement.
{"subject": "Diffusion of one Zn adatom on Au(111)", "series": ["Adatoms on Au(111), in which the adatom changes", "Zn adatoms on metals' close-packed faces, in which the substrate's metal changes"], "substrate": "The cell has Au₆₄ and one adatom, in 11.60 × 11.60 Å at 60°, and is 22.6 Å high. It was cut from the fcc crystal (a = 4.101 Å in r²SCAN+rVV10), with close-packed rows along x, and its lowest 32 atoms are held. The clean slab was relaxed in each semilocal method, also from one random shake, which found nothing lower by over 0.02 eV. No other reconstruction was tried, whatever the real face does.", "method": {"r²SCAN+rVV10": "Plane-wave PAW in the DFT code, with a cutoff of 450 eV (the middle of a smooth one), 3 × 3 k-points centred on Γ, Gaussian smearing of 0.15 eV extrapolated to zero, and a dipole correction. Sites and saddles were run without spin, unless a test of each found a lower magnetic state. Each site and saddle is converged to 0.03 eV/Å on DFT's own forces, and each saddle's DFT curvature along its path is negative or nearly zero, unless a doubt says otherwise. Forces had an SCF tolerance of 1e-6 eV an atom, which is looser than the default. Each energy had the default, and the program's search for lower electronic states.", "PBEsol": "Converged in the same way at its own lattice constant (-0.4%), with a cutoff of 420 eV. Its points began at r²SCAN+rVV10's, and it had no search of its own for other sites or paths.", "RPBE": "Converged in the same way at its own lattice constant (+2.4%), with a cutoff of 420 eV. Its points began at r²SCAN+rVV10's, and it had no search of its own for other sites or paths.", "search": "The learned potential PET-MAD-S v1.6.0, corrected to this case's 26 r²SCAN+rVV10 points, proposed the structures. From 6 unlike places it found 2 sites and traced 1 path between sites, and 4 exchanges with one surface atom, of which DFT followed the lowest if it came within about 0.6 eV of the hops. Every energy here is DFT's, but which sites a saddle joins, and the stability of each point in other directions, rest on that corrected potential.", "left_out": "The energies have no zero-point or thermal part, and no spin–orbit coupling. The cell is neutral, and the surface has no defects but those named."}, "known_errors": ["Against 87 measured barriers on flat faces, mostly of metals, r²SCAN+rVV10's median error is 26% (0.08 eV), more often too high than too low, which misses our mark of 20%. Between cases that share an adatom or a substrate and differ by over 0.1 eV, it has the right order in 169 of 186 pairs, with a mean error of 47% of the mean difference. The measurements have errors too, and those of different laboratories sometimes differ severalfold. On the 67 that all three have, the median errors are 25% in r²SCAN+rVV10, 26% in PBEsol and 19% in RPBE.", "Against 26 measured adsorption energies of metal atoms, nearly all on metals, r²SCAN+rVV10's median error is 26% (0.53 eV; always guessing the measured median gives 15%), and it binds too strongly in 21. That misses our mark of 10%.", "A harder search from other starts, begun on another potential, was made for 24 random cases of this sort. It changed none of 31 barriers by over 0.03 eV, and 2 more had a value in only one of the searches. Rearranged structures are only met by chance, and it met one over 0.1 eV below the usual search's lowest in 1 of those cases. In one its lowest site was 1.6 eV (20%) higher.", "In 15 random cases on flat metals, two more layers with a finer k-mesh and more vacuum changed barriers by a mean of 0.01 eV (2% of their mean size) and at most 0.03 eV, and adsorption energies by a mean of 0.04 eV (1% or less of their mean size) and at most 0.14 eV. In 1 case the larger cell gave no barrier. In one more the two cells' lowest sites were unlike structures, 2.8 eV apart.", "In 11 random cases on flat metals, a wider cell changed barriers by a mean of 0.01 eV (3% of their mean size) and at most 0.07 eV, and adsorption energies by a mean of 0.04 eV (1% of their mean size) and at most 0.11 eV. In one more the two cells' lowest sites were unlike structures, 1.1 eV apart."], "meanings": "An adsorption energy is from the clean slab and the free atom, and is negative where the atom binds. A barrier for hopping is the highest saddle on the lowest route that was found from the adatom's lowest site to a copy of it, less that site's energy. A structure counts as rearranged, and not as a site, if an atom of the slab has left its place, or if the adatom lies over 2 Å below where it would touch the slab from above (by covalent radii). In an exchange the adatom takes a surface atom's place, and that atom becomes the adatom. Its barrier also counts from the lowest site.", "energies_eV": {"barrier for hopping, in the easiest direction": {"r²SCAN+rVV10": 0.099, "PBEsol": 0.107, "RPBE": 0.08}, "barrier for exchange with a surface atom": {"r²SCAN+rVV10": 0.56, "PBEsol": 0.72, "RPBE": 0.315}, "adsorption energy": {"r²SCAN+rVV10": -1.414, "PBEsol": -1.391, "RPBE": -0.619}}, "agreement_between_methods": ["The barrier for hopping spans 0.027 eV among these 3 methods, or 28% of their mean size.", "The adsorption energy spans 0.795 eV among these 3 methods, or 70% of their mean size.", "Of the easiest hop and exchange, the easiest hop is lower in r²SCAN+rVV10, PBEsol and RPBE.", "They agree on the sign of each energy that more than one of them gives."], "rates_per_second": {"about": "At 25, 100, 250 and 400 °C, for crossing one copy of that saddle from the site that its barrier counts from, by transition-state theory with no tunnelling or recrossing. Every method takes r²SCAN+rVV10's prefactors, which treat the adatom alone, on a held slab, as a quantum harmonic oscillator. The prefactors haven't been checked against measurements, and an error of 0.1 eV in a barrier changes a rate 49-fold at 25 °C and 5.6-fold at 400 °C.", "hopping, in the easiest direction": {"prefactor": "2.1e12, 2.1e12, 2.1e12, 2.1e12 (from vibrations of 2.9, 2.9 and 4.7 THz at the site, and 4.1 and 4.7 THz across the saddle)", "note": "The barrier is under 3 kT from 100 °C in RPBE, and from 250 °C in r²SCAN+rVV10 and PBEsol. The motion is then no longer by separate hops, and the rate is only a scale.", "r²SCAN+rVV10": "4.5e10, 9.7e10, 2.4e11, 3.8e11", "PBEsol": "3.3e10, 7.6e10, 2.0e11, 3.3e11", "RPBE": "9.4e10, 1.8e11, 3.6e11, 5.3e11", "fastest_over_slowest": "2.9, 2.3, 1.8, 1.6"}, "exchange with a surface atom": {"prefactor": "2.1e12, 2.1e12, 2.1e12, 2.1e12 (assumed to be that for hopping in the easiest direction, so these rates may be tenfold off or more)", "r²SCAN+rVV10": "7.2e2, 5.8e4, 8.5e6, 1.4e8", "PBEsol": "1.4e0, 4.0e2, 2.4e5, 8.6e6", "RPBE": "1.0e7, 1.2e8, 2.0e9, 9.3e9", "fastest_over_slowest": "7.0e6, 3.0e5, 8.0e3, 1.1e3"}}, "routes_in_r²SCAN+rVV10": {"barrier for hopping, in the easiest direction": "Routes of this height span the whole plane. On the corrected potential one of them has 2 moves, of 1.7 and 1.7 Å, and advances by (1.4, 2.5) Å.", "barrier for exchange with a surface atom": "On the corrected potential the Au atom that is pushed out ends 2.5 Å from where the adatom was."}, "sites_and_saddles_in_r²SCAN+rVV10": {"lowest site": {"place": "an fcc hollow (above no atom of the second layer)", "nearest_neighbours_A": "3 Au at 2.53", "height_over_the_clean_slab's_outermost_atom_A": 1.83, "most_displaced_atom_of_the_slab": "Au, by 0.10 Å", "adatom's_Bader_charge_e": 0.45, "adatom's_Hirshfeld_moment_muB": 0.0, "change_in_the_work_function_eV": -0.4, "atoms_around_the_adatom_A": "Zn 0.00 0.00 0.00; Au -0.01 1.77 -1.81; Au 1.53 -0.89 -1.81; Au -1.54 -0.88 -1.81; Au 2.91 1.68 -1.84; Au -0.01 -3.36 -1.84; Au -2.92 1.68 -1.84"}, "saddle of the hop": {"energy_over_the_lowest_site_eV": 0.099, "place": "a bridge", "nearest_neighbours_A": "2 Au at 2.47", "height_over_the_clean_slab's_outermost_atom_A": 1.81, "most_displaced_atom_of_the_slab": "Au, by 0.20 Å", "adatom's_Bader_charge_e": 0.44, "adatom's_Hirshfeld_moment_muB": 0.0, "change_in_the_work_function_eV": -0.39, "adatom's_rough_share_of_the_motion_along_the_path": 0.93, "atoms_around_the_adatom_A": "Zn 0.00 0.00 0.00; Au -0.83 1.42 -1.85; Au 0.81 -1.43 -1.85; Au -2.11 -1.22 -1.74; Au 2.11 1.22 -1.75; Au 0.71 0.41 -4.18; Au 3.67 -1.27 -1.82; Au 0.74 3.81 -1.82; Au -3.68 1.26 -1.82; Au -0.75 -3.82 -1.82"}, "saddle of the exchange": {"energy_over_the_lowest_site_eV": 0.56, "nearest_neighbours_A": "1 Au at 2.38, 1 Au at 2.47, 1 Au at 2.50", "height_over_the_clean_slab's_outermost_atom_A": 1.5, "most_displaced_atom_of_the_slab": "Au, by 1.79 Å, with its neighbours 1 Zn at 2.38, 1 Au at 2.63, 1 Au at 2.74, 1 Au at 2.96 Å", "adatom's_Bader_charge_e": 0.54, "adatom's_Hirshfeld_moment_muB": 0.0, "change_in_the_work_function_eV": -0.18, "adatom's_rough_share_of_the_motion_along_the_path": 0.43, "atoms_around_the_adatom_A": "Zn 0.00 0.00 0.00; Au -2.21 -0.90 -0.04; Au 1.79 -0.71 -1.54; Au 0.35 1.95 -1.53; Au -2.56 1.70 -1.43; Au 0.27 -3.16 -1.51; Au 3.21 1.87 -1.53; Au -1.17 0.95 -3.82; Au 0.22 -1.49 -3.83"}, "end of the exchange": {"nearest_neighbours_A": "1 Au at 2.45, 1 Au at 2.60, 1 Au at 2.66, 1 Au at 2.67, 1 Au at 2.78, 1 Au at 2.79, 2 Au at 2.88", "height_over_the_clean_slab's_outermost_atom_A": -0.22, "most_displaced_atom_of_the_slab": "Au, by 2.11 Å, with its neighbours 1 Zn at 2.45, 1 Au at 2.69, 1 Au at 2.70 Å", "place": "in the place of the atom that it pushed out", "adatom's_Bader_charge_e": 0.7, "adatom's_Hirshfeld_moment_muB": 0.0, "change_in_the_work_function_eV": -0.2, "atoms_around_the_adatom_A": "Zn 0.00 0.00 0.00; Au -0.01 -1.52 1.93; Au 0.00 1.40 -2.19; Au 1.45 2.23 0.21; Au -1.45 2.23 0.21; Au 1.42 -1.12 -2.12; Au -1.42 -1.12 -2.12; Au -2.86 -0.29 0.21; Au 2.86 -0.29 0.21; Au 1.55 -2.90 0.21; Au -1.56 -2.90 0.21; Au 2.90 1.39 -2.17; Au -2.91 1.39 -2.17"}, "other site 1": {"energy_over_the_lowest_site_eV": -0.003, "place": "an hcp hollow (above an atom of the second layer)", "nearest_neighbours_A": "3 Au at 2.54", "height_over_the_clean_slab's_outermost_atom_A": 1.81, "most_displaced_atom_of_the_slab": "Au, by 0.11 Å", "adatom's_Bader_charge_e": 0.45, "adatom's_Hirshfeld_moment_muB": 0.0, "change_in_the_work_function_eV": -0.4, "atoms_around_the_adatom_A": "Zn 0.00 0.00 0.00; Au 0.00 -1.78 -1.81; Au -1.54 0.89 -1.81; Au 1.54 0.89 -1.81; Au -2.91 -1.68 -1.82; Au 0.00 3.36 -1.82; Au 2.91 -1.68 -1.82; Au 0.00 0.00 -4.18"}}, "clean_surface": {"work_function_eV": {"r²SCAN+rVV10": 5.18, "PBEsol": 5.23, "RPBE": 4.95}, "top_layer's_d_band_centre_from_the_Fermi_level_eV": {"r²SCAN+rVV10": {"Au": -3.71}}}, "free_atom": {"moment_muB": {"r²SCAN+rVV10": 0.0, "PBEsol": 0.0, "RPBE": 0.0}}, "run_times": ["r²SCAN+rVV10 relaxation of a bulk metal in the DFT code (1 atoms): 8 s on 8 vCPUs (AMD EPYC).", "r²SCAN+rVV10 relaxation of a clean slab (64 atoms): 400 s on 16 vCPUs (AMD EPYC).", "search for sites and paths on the learned potential PET-MAD-S v1.6.0 (65 atoms): 108 s on 8 vCPUs (Intel Xeon).", "r²SCAN+rVV10 single points that steer the search in the DFT code, 4 runs (65 atoms): 13 to 20 s each on one H100.", "search for sites and paths on the learned potential PET-MAD-S v1.6.0, corrected to the DFT points so far, 4 runs (65 atoms): 159 to 215 s each on 8 vCPUs (AMD EPYC, Intel Xeon).", "r²SCAN+rVV10 points that settle a minimum, and its search for lower states, in the DFT code, 3 runs (65 atoms): 35 to 54 s each on one H100.", "r²SCAN+rVV10 points that settle a saddle, and its search for lower states, in the DFT code, 4 runs (65 atoms): 38 to 49 s each on one H100.", "r²SCAN+rVV10 single point of a clean slab, with the search for lower states, in the DFT code (64 atoms): 299 s on 16 vCPUs (AMD EPYC).", "r²SCAN+rVV10 states of a free atom in the DFT code (1 atoms): 23 s on 8 vCPUs (AMD EPYC).", "r²SCAN+rVV10 single points for the adatom's vibrations in the DFT code, 2 runs (65 atoms): 22 s each on one H100.", "PBEsol relaxation of a bulk metal in the DFT code (1 atoms): 7 s on 8 vCPUs (AMD EPYC).", "PBEsol relaxation of a clean slab, 2 runs (64 atoms): 18 to 185 s each on 16 vCPUs (AMD EPYC).", "PBEsol single point of a clean slab, with the search for lower states, in the DFT code (64 atoms): 193 s on 16 vCPUs (AMD EPYC).", "PBEsol states of a free atom in the DFT code (1 atoms): 11 s on 8 vCPUs (AMD EPYC).", "PBEsol points that settle a saddle, and its search for lower states, in the DFT code, 2 runs (65 atoms): 31 s each on one H100.", "PBEsol points that settle a minimum, and its search for lower states, in the DFT code, 2 runs (65 atoms): 26 to 27 s each on one H100.", "RPBE relaxation of a bulk metal in the DFT code (1 atoms): 7 s on 8 vCPUs (AMD EPYC).", "RPBE relaxation of a clean slab, 2 runs (64 atoms): 19 to 195 s each on 16 vCPUs (AMD EPYC).", "RPBE single point of a clean slab, with the search for lower states, in the DFT code (64 atoms): 187 s on 16 vCPUs (AMD EPYC).", "RPBE states of a free atom in the DFT code (1 atoms): 7 s on 8 vCPUs (AMD EPYC).", "RPBE points that settle a saddle, and its search for lower states, in the DFT code, 2 runs (65 atoms): 32 to 40 s each on one H100.", "RPBE points that settle a minimum, and its search for lower states, in the DFT code, 2 runs (65 atoms): 26 to 37 s each on one H100."]}